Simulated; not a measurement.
{"material": "amorphous Si₅₈Al₃₃Sr₉ oxynitride with 50% N", "nominal_atomic_percent": {"Al": 13.77, "N": 29.13, "O": 29.13, "Si": 24.21, "Sr": 3.76}, "how_its_cells_were_made": "The learned potential PET-MAD-S 1.6 cooled 6 melts of about 102 atoms (starting temperature 3600 to 4400 K) at 80 to 97 K/ps, with its pressure corrected to DFT's, to 45% of their starting temperature, and then to 300 K in a few ps. VASP, in r²SCAN+rVV10 without spin, then relaxed each glass's atoms and volume at 0 K. Springs kept the hot anions from pairing. So fast a quench leaves more disorder than a real glass has, and the composition may really crystallise or unmix.", "cell": "Number 3 of 6. One cell's values scatter about the glass's.", "atoms_in_the_cell": {"Al": 14, "N": 30, "O": 30, "Si": 25, "Sr": 4}, "structure": {"method": "A learned potential's quench, last relaxed in r²SCAN+rVV10 by our DFT code.", "cubic_cell_side_angstrom": 10.758, "positions_angstrom": {"Al": [[5.82, 1.27, 6.79], [4.4, 7.81, 9.17], [10.72, 1.37, 7.0], [1.47, 7.06, 8.9], [1.29, 9.71, 5.28], [8.18, 2.72, 1.99], [0.2, 6.54, 5.61], [4.62, 1.85, 1.97], [1.72, 3.44, 2.63], [1.72, 6.05, 1.28], [10.61, 9.87, 10.09], [7.34, 5.36, 3.4], [8.34, 2.49, 7.47], [8.08, 5.5, 6.63]], "N": [[1.88, 7.77, 2.13], [0.87, 0.8, 10.23], [10.1, 10.58, 7.77], [9.32, 2.25, 5.86], [3.03, 4.08, 8.66], [0.54, 3.63, 4.15], [0.47, 3.75, 9.75], [2.76, 5.48, 2.74], [2.2, 6.16, 10.34], [0.86, 3.12, 6.96], [2.1, 6.79, 5.31], [10.65, 8.48, 6.01], [8.71, 4.28, 2.88], [7.32, 6.25, 8.2], [0.52, 4.66, 1.66], [6.3, 2.59, 1.28], [0.13, 6.35, 3.72], [7.28, 1.04, 7.91], [0.31, 9.58, 3.7], [8.72, 10.46, 10.18], [9.77, 5.16, 6.02], [8.38, 8.62, 7.67], [0.41, 8.52, 8.86], [7.77, 7.84, 10.45], [6.97, 5.04, 10.72], [6.93, 5.72, 5.17], [2.16, 10.17, 1.58], [9.54, 1.95, 8.7], [7.59, 6.72, 2.17], [3.58, 2.98, 2.98]], "O": [[4.23, 4.32, 0.45], [4.68, 2.66, 6.78], [7.66, 4.02, 7.71], [4.94, 5.23, 7.11], [10.65, 9.04, 0.86], [8.42, 1.48, 3.19], [8.62, 8.05, 4.3], [4.76, 7.36, 5.76], [4.36, 4.88, 4.74], [1.27, 0.52, 6.05], [4.72, 6.17, 9.55], [6.37, 9.97, 0.84], [9.44, 5.71, 0.1], [9.52, 2.85, 0.54], [1.32, 1.98, 1.8], [3.07, 7.7, 7.86], [5.62, 3.67, 9.01], [3.44, 8.78, 10.33], [5.88, 8.55, 8.63], [4.7, 0.09, 7.35], [1.0, 5.75, 7.84], [4.95, 0.35, 2.79], [6.75, 1.26, 5.28], [3.6, 1.34, 0.48], [5.64, 4.88, 2.5], [2.91, 9.26, 5.77], [4.46, 8.58, 1.97], [8.8, 10.45, 5.08], [6.44, 9.0, 3.44], [8.48, 9.27, 1.95]], "Si": [[5.82, 4.18, 0.91], [5.55, 9.74, 2.28], [10.5, 3.65, 5.68], [3.51, 5.16, 9.98], [6.83, 4.86, 8.99], [10.04, 8.89, 7.6], [7.96, 6.36, 0.54], [7.79, 8.18, 2.92], [10.33, 4.8, 3.19], [8.71, 0.37, 8.62], [5.34, 5.79, 5.65], [10.32, 4.37, 0.3], [7.39, 7.83, 8.75], [3.07, 8.79, 1.19], [0.82, 9.21, 2.14], [1.29, 4.18, 8.26], [7.91, 9.39, 0.43], [4.49, 3.86, 7.82], [10.56, 2.16, 9.99], [9.73, 9.16, 4.68], [8.32, 1.25, 4.76], [4.1, 4.57, 3.18], [3.2, 7.71, 6.16], [2.01, 0.94, 0.81], [1.83, 6.64, 3.63]], "Sr": [[2.76, 2.29, 5.31], [2.52, 10.35, 8.17], [5.73, 0.92, 9.9], [6.52, 9.25, 6.08]]}}, "density": {"method": "The volume that VASP's r²SCAN+rVV10 gave after the learned potential's quench.", "known_error": "It was 4% from the measured density (root mean square) in 45 oxide glasses and dense films.", "g_per_cm3": 3.11}, "thermal_conductivity": {"method": "Calculated by the harmonic theory of Allen and Feldman, in r²SCAN+rVV10 without spin, by our plane-wave PAW DFT code. That relaxed the cell's atoms again at its volume, to 0.003 eV/Å, and found its force constants by perturbation theory, at 500 eV and Γ. They were interpolated to 4×4×4 wavevectors, with the long-ranged forces of the Born charges. A mode's diffusivity sums its couplings to the others by the heat flux, and we gave that sum's delta function a Gaussian's standard deviation of 1.5 meV, which is four spacings of the lower half of the modes. The modes have Bose–Einstein statistics, and the structure is frozen at every temperature. Anharmonicity, the long free paths of sound waves, any electrons' heat and a film's interfaces are left out.", "known_error": "It usually reads low, and it failed its check on films. For about 55 bulk oxide glasses at room temperature, it gave a median 0.8 of the measured value, and 0.65 to 1.1 for eight in ten. About a quarter of those were measured as diffusivities, which we multiplied by our own heat capacities. For 19 oxide and nitride films the median was 0.8 too, but that range was 0.5 to 1.6, and it predicted the changes between one laboratory's films no better than assuming none. In–Zn and In–Ga–Zn oxides read 0.45 to 0.75, and no oxide of Hf or Zr could be checked. Other temperatures are nearly unchecked, and the cold values can be much lower still, as Si₃N₄'s was at 100 K.", "at_300_k_w_per_m_k": 1.13, "along_x_y_and_z_at_300_k_w_per_m_k": [1.17, 1.07, 1.14], "by_temperature_w_per_m_k": {"100 K": 0.456, "150 K": 0.704, "200 K": 0.89, "250 K": 1.03, "300 K": 1.13, "400 K": 1.26, "500 K": 1.34, "600 K": 1.4}}, "dielectric_response": {"method": "Perturbation theory in r²SCAN+rVV10 by our DFT code, on a shifted 2×2×2 mesh, with the ions' part from the harmonic modes at Γ. One soft mode can dominate that part in a cell.", "known_error": "These weren't themselves checked against measurements. In 356 oxide cells both constants were a median 2% above those of a method in VASP, whose static constant erred by about 25% against measured oxides. That one was 1.6 to 1.8 times too high for five of nine films with much La or Zr, and only 0.4 to 0.6 of the four highest measured constants, those of Nb₂O₅, SrTa₂O₆, LaLuO₃ and a bismuth borate.", "electronic_dielectric_constant": 3.31, "static_dielectric_constant": 8.65, "mean_born_charges_e": {"Al": 2.67, "N": -2.3, "O": -1.94, "Si": 3.18, "Sr": 2.53}}, "run_times": ["r²SCAN+rVV10 relaxation, perturbation theory with a field and Allen–Feldman sums in our DFT code (103 atoms): 378 s on 16 vCPUs (AMD EPYC)."]}